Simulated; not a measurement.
{"formula": "ErRh4B4", "space_group": "I4_1/acd", "property": "plasma frequency and Fermi velocity", "method": {"name": "r²SCAN", "program": "Our DFT code and BoltzTraP2 26.3.1", "known_error": "In our tests on 28 metals, its plasma frequencies missed the measured ones by 13% in the median and were mostly too high, most of all in the magnets Fe and FeSn, at 1.7 and 2.6 times the measured."}, "notes": ["BoltzTraP2 interpolated the bands from 2266 irreducible k-points. The sums over the Fermi surface are at 300 K, without spin–orbit coupling. The plasma frequency is Drude's, unscreened. All electrons are taken to have one mean free path λ, which isn't calculated. Correlations that make electrons heavier are left out.", "The remaining notes are on the crystal's structure and ground state.", "A real form can lie above another if it is made at high pressure or temperature. DFT can also misrank two forms, as r²SCAN puts rutile above anatase, and hcp Co above bcc.", "Er is calculated as trivalent, with its 4f electrons held in the core, so their moment and levels are left out. Its PAW file is pslibrary's, regenerated with an added f projector that was set by agreement with VASP."], "caution": "The crystal's structure or ground state is in some doubt; see the notes after the results.", "structure": {"origin_choice": 2, "cell": {"a": 7.481, "c": 14.802}, "sites": [["Er", "8b", 0, 0.25, 0.125], ["Rh", "32g", 0.1161, 0.0969, 0.4385], ["B", "32g", 0.1395, 0.0802, 0.2932]], "relaxed_in": "r²SCAN", "starting_structure": "a measured one from the Crystallography Open Database"}, "values": {"plasma_frequency_eV": 2.36, "rms_fermi_velocity_1e5_m_per_s": 2.2, "resistivity_times_mean_free_path_1e-16_ohm_m2": 21.4, "lowest_plasma_frequency_eV": 2.24, "highest_plasma_frequency_eV": 2.42, "resistivity_times_mean_free_path_along_best_axis_1e-16_ohm_m2": 21.1, "resistivity_times_mean_free_path_along_worst_axis_1e-16_ohm_m2": 22.0}, "ground_state": {"method": "r²SCAN", "program": "our DFT code", "energy_above_hull_meV_per_atom": 21, "magnetic_order_without_4f_moments": "none"}, "notes_on_the_results": {"notes": ["The plasma frequency is 2.42 eV in the ab plane and 2.24 along c, with a root mean square of 2.36. On their own k-mesh, these sums have 0.51 states per eV and atom at the Fermi level.", "The resistivity times λ is 21.1 × 10⁻¹⁶ Ω m² in the ab plane and 22.0 along c, with a harmonic mean of 21.4.", "The remaining notes are on the crystal's structure and ground state.", "Another structure of this formula, one from the Materials Project in space group Ccce, lies 6 meV per atom below the crystal."]}, "run_times": {"this_property": ["Our DFT code, r²SCAN single point with band energies, 15 runs (36 atoms, 147 k-points): from 27 s (bands at 27 k-points) to 4.0 min (bands at 426 k-points) on 16 vCPUs, summing to 35 min.", "BoltzTraP2, band interpolation and Boltzmann transport, 6 runs (36 atoms, 12 bands): from 2 s (66 irreducible k-points) to 40 s (2,266 irreducible k-points) on 4 vCPUs (Intel Xeon), summing to 62 s.", "Together these used 9.4 vCPU-hours."]}}